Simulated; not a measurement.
{"formula": "Ti3Ga2", "space_group": "P4/mbm", "property": "magnetic moments under pressure", "method": {"name": "r²SCAN, from cells of slightly less and more volume with the shape and atoms relaxed, at 0 K", "program": "dft", "known_error": "In our tests of r²SCAN on three strongly magnetic metals, the net moment's fall with pressure was within 12% of the measured one in two of them, but three times too small in YFe₂, and in 29 crystals whose d ln m/d ln V was 1 or more, another meta-GGA found no magnetic order in half, and typically differed by a factor of two in the rest."}, "notes": ["The remaining notes are on the crystal's structure and ground state.", "r²SCAN can give a metal moments that are too large, or that the real one lacks, and can choose the wrong order."], "structure": {"cell": {"a": 6.935, "c": 3.421}, "sites": [["Ti", "2a", 0, 0, 0], ["Ti", "4h", 0.1751, 0.6751, 0.5], ["Ga", "4g", 0.3739, 0.8739, 0]], "relaxed_in": "r²SCAN", "starting_structure": "a calculated one from the Alexandria database"}, "values": {"log_moment_slope_with_log_volume": 1.42, "hydrostatic_bulk_modulus_GPa": 121}, "ground_state": {"method": "r²SCAN", "program": "dft", "energy_above_hull_meV_per_atom": 40, "magnetic_order": "antiferromagnetic"}, "notes_on_the_results": {"notes": ["With 2% less and more volume (steps of 0.02 in ln V), and the shape and atoms relaxed, in the same magnetic order, the pressure changes by +2.51 and −2.31 GPa, which is a bulk modulus of 121 GPa. Each 1% of volume changes a by 0.25% and c by 0.50%.", "The integral of the spin density's size, which is 0.46 μB per atom, changes by −2.88% when squeezed and by +2.79% when stretched, so d ln m/d ln V is 1.42."]}, "run_times": {"this_property": ["r²SCAN relaxation in a fixed cell, 7 runs (20 atoms, 250 k-points, spin-polarised): from 16 s (1 step) to 93 s (3 steps) on 16 vCPUs, summing to 4.9 min."]}}